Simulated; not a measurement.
{"formula": "Ca2YZn9", "space_group": "R-3m", "property": "relaxed structure and formation energy", "method": {"name": "r²SCAN", "program": "dft", "known_error": "On alloys and other crystals with few anions or none in our tests, it missed measured formation enthalpies by 0.05 eV per atom and volumes by 1.5% on average. Its competing phases and elements may have used any of our builds. Put on one zero, their energies agreed within 0.13 meV per atom in nine of ten, but about one magnetic run in fifty ended in another state."}, "notes": ["A learned potential took the relaxation's first steps, and DFT finished it. No distortion of lower symmetry was looked for, except any that an order of spins or orbitals brings, so the crystal may be unstable against one.", "The hull is built from a list of measured and predicted phases of these elements, in the same method. Most of those were relaxed by a learned potential and then loosely by DFT, which in a few left the potential's cell as it was.", "In our tests the cohesive energies of 22 transition metals missed by 0.4 eV per atom on average, and a compound carries its elements' errors in proportion.", "The states at the Fermi level are averaged over about 0.1 eV.", "A label such as Zn1 counts that element's sites, in the structure's order.", "The formation energy is relative to fcc Ca, hcp Y (ferromagnetic in r²SCAN, unlike the real metal; the moments lower that metal by about 40 meV per Y atom) and hcp Zn.", "Our list of phases has no other structure of this formula, so none was compared."], "structure": {"cell": {"a": 5.391, "c": 25.664}, "sites": [["Ca", "6c", 0, 0, 0.1424], ["Y", "3a", 0, 0, 0], ["Zn", "3b", 0, 0, 0.5], ["Zn", "6c", 0, 0, 0.3345], ["Zn", "18h", 0.1646, 0.8354, 0.2522]], "relaxed_in": "r²SCAN", "before_relaxation": {"source": "a calculated one from the Alexandria database", "space_group": "R-3m", "cell": {"a": 5.478, "c": 25.859}, "sites": [["Ca", "6c", 0, 0, 0.142], ["Y", "3a", 0, 0, 0], ["Zn", "3b", 0, 0, 0.5], ["Zn", "6c", 0, 0, 0.3349], ["Zn", "18h", 0.1639, 0.8361, 0.252]]}}, "values": {"formation_energy_eV_per_atom": -0.308, "energy_above_hull_meV_per_atom": 24, "cohesive_energy_eV_per_atom": 2.1, "band_gap_eV": 0.0, "states_at_fermi_level_per_eV_per_atom": 0.41, "unenhanced_sommerfeld_coefficient_mJ_per_K2_per_mol_of_atoms": 0.96, "density_g_per_cm3": 5.84, "volume_Å3_per_atom": 17.94, "magnetic_order": "none", "dimensions_of_bonding": 3, "is_polar": false, "nearest_neighbours_Å": {"Zn–Zn": 2.59, "Y–Zn": 3.11, "Ca–Zn": 3.12}, "neighbours": {"Ca": "12 Zn (6 at 3.12, 3 at 3.17 and 3 at 3.21 Å), 3 Ca at 3.35 Å and 1 Y at 3.65 Å", "Y": "18 Zn (6 at 3.11 and 12 at 3.41 Å) and 2 Ca at 3.65 Å", "Zn1": "6 Zn at 2.70 Å and 6 Ca at 3.17 Å [icosahedron]", "Zn2": "9 Zn (3 at 2.59, 3 at 2.61 and 3 at 3.11 Å) and 3 Y at 3.11 Å", "Zn3": "7 Zn at 2.59 to 2.73 Å, 3 Ca (2 at 3.12 and 1 at 3.21 Å) and 2 Y at 3.41 Å [icosahedron]"}, "lowest_mixture_of_other_formulas": [{"formula": "CaZn2", "space_group": "Imma", "share_of_atoms": 0.423, "formation_energy_eV_per_atom": -0.318, "structure_is_from": "the Materials Project"}, {"formula": "CaYZn10", "space_group": "Pmmm", "share_of_atoms": 0.308, "formation_energy_eV_per_atom": -0.309, "structure_is_from": "Alexandria"}, {"formula": "Y3Zn11", "space_group": "Immm", "share_of_atoms": 0.269, "formation_energy_eV_per_atom": -0.381, "structure_is_from": "the Materials Project"}], "energy_above_that_mixture_meV_per_atom": 24}, "notes_on_the_results": {"notes": ["No lower state came from starting with parallel spins."]}, "run_times": {"relaxation_and_ground_state": ["The learned potential PET-MAD, first guess at the structure, which DFT may not use (12 atoms): 10 s on 4 vCPUs (Intel Xeon).", "r²SCAN single point, 5 runs (12 atoms): from 7 s (196 k-points, light settings) to 21 s (500 k-points) on 4 vCPUs (AMD EPYC), summing to 77 s.", "r²SCAN relaxation, 2 runs (12 atoms, 4 steps): 10 s (196 k-points) and 13 s (500 k-points) on 16 vCPUs (AMD EPYC).", "r²SCAN single point with band energies (12 atoms, 242 k-points, bands at 150 k-points): 14 s on 16 vCPUs (AMD EPYC).", "Together these used 16 vCPU-minutes."]}}